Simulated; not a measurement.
{"subject": "Diffusion of one Mg adatom on Ir(111)", "series": ["Adatoms on Ir(111), in which the adatom changes", "Mg adatoms on metals' close-packed faces, in which the substrate's metal changes"], "substrate": "The cell has Ir₆₄ and one adatom, in 10.84 × 10.84 Å at 60°, and is 22.1 Å high. It was cut from the fcc crystal (a = 3.834 Å in r²SCAN+rVV10), with close-packed rows along x, and its lowest 32 atoms are held. The clean slab was relaxed in each semilocal method, also from one random shake, which found nothing lower by over 0.02 eV. No other reconstruction was tried, whatever the real face does.", "method": {"r²SCAN+rVV10": "Plane-wave PAW in the DFT code, with a cutoff of 570 eV (the middle of a smooth one), 3 × 3 k-points centred on Γ, Gaussian smearing of 0.15 eV extrapolated to zero, and a dipole correction. Sites and saddles were run without spin, unless a test of each found a lower magnetic state. Each site and saddle is converged to 0.03 eV/Å on DFT's own forces, and each saddle's DFT curvature along its path is negative or nearly zero, unless a doubt says otherwise. Forces had an SCF tolerance of 1e-6 eV an atom, which is looser than the default. Each energy had the default, and the program's search for lower electronic states.", "PBEsol": "Converged in the same way at its own lattice constant (-0.1%), with a cutoff of 420 eV. Its points began at r²SCAN+rVV10's, and it had no search of its own for other sites or paths.", "RPBE": "Converged in the same way at its own lattice constant (+1.4%), with a cutoff of 420 eV. Its points began at r²SCAN+rVV10's, and it had no search of its own for other sites or paths.", "search": "The learned potential PET-MAD-S v1.6.0 and then PET-OMAD-S v1.0.0, corrected to this case's 11 r²SCAN+rVV10 points, proposed the structures. From 6 unlike places it found 2 sites and traced 2 paths between sites, and 4 exchanges with one surface atom, of which DFT followed the lowest if it came within about 0.6 eV of the hops. Every energy here is DFT's, but which sites a saddle joins, and the stability of each point in other directions, rest on that corrected potential. An exchange that DFT didn't follow can still end far below the adatom's lowest site.", "left_out": "The energies have no zero-point or thermal part, and no spin–orbit coupling. The cell is neutral, and the surface has no defects but those named."}, "known_errors": ["Against 87 measured barriers on flat faces, mostly of metals, r²SCAN+rVV10's median error is 26% (0.08 eV), more often too high than too low, which misses our mark of 20%. Between cases that share an adatom or a substrate and differ by over 0.1 eV, it has the right order in 169 of 186 pairs, with a mean error of 47% of the mean difference. The measurements have errors too, and those of different laboratories sometimes differ severalfold. On the 67 that all three have, the median errors are 25% in r²SCAN+rVV10, 26% in PBEsol and 19% in RPBE.", "Against 26 measured adsorption energies of metal atoms, nearly all on metals, r²SCAN+rVV10's median error is 26% (0.53 eV; always guessing the measured median gives 15%), and it binds too strongly in 21. That misses our mark of 10%.", "A harder search from other starts, begun on another potential, was made for 24 random cases of this sort. It changed none of 31 barriers by over 0.03 eV, and 2 more had a value in only one of the searches. Rearranged structures are only met by chance, and it met one over 0.1 eV below the usual search's lowest in 1 of those cases. In one its lowest site was 1.6 eV (20%) higher.", "In 15 random cases on flat metals, two more layers with a finer k-mesh and more vacuum changed barriers by a mean of 0.01 eV (2% of their mean size) and at most 0.03 eV, and adsorption energies by a mean of 0.04 eV (1% or less of their mean size) and at most 0.14 eV. In 1 case the larger cell gave no barrier. In one more the two cells' lowest sites were unlike structures, 2.8 eV apart.", "In 11 random cases on flat metals, a wider cell changed barriers by a mean of 0.01 eV (3% of their mean size) and at most 0.07 eV, and adsorption energies by a mean of 0.04 eV (1% of their mean size) and at most 0.11 eV. In one more the two cells' lowest sites were unlike structures, 1.1 eV apart."], "meanings": "An adsorption energy is from the clean slab and the free atom, and is negative where the atom binds. A barrier for hopping is the highest saddle on the lowest route that was found from the adatom's lowest site to a copy of it, less that site's energy. A structure counts as rearranged, and not as a site, if an atom of the slab has left its place, or if the adatom lies over 2 Å below where it would touch the slab from above (by covalent radii).", "energies_eV": {"barrier for hopping, in the easiest direction": {"r²SCAN+rVV10": 0.128, "PBEsol": 0.117, "RPBE": 0.11}, "adsorption energy": {"r²SCAN+rVV10": -2.995, "PBEsol": -2.819, "RPBE": -2.189}}, "agreement_between_methods": ["The barrier for hopping spans 0.018 eV among these 3 methods, or 15% of their mean size.", "The adsorption energy spans 0.806 eV among these 3 methods, or 30% of their mean size.", "They agree on the sign of each energy that more than one of them gives."], "rates_per_second": {"about": "At 25, 100, 250 and 400 °C, for crossing one copy of that saddle from the site that its barrier counts from, by transition-state theory with no tunnelling or recrossing. Every method takes r²SCAN+rVV10's prefactors, which treat the adatom alone, on a held slab, as a quantum harmonic oscillator. The prefactors haven't been checked against measurements, and an error of 0.1 eV in a barrier changes a rate 49-fold at 25 °C and 5.6-fold at 400 °C.", "hopping, in the easiest direction": {"prefactor": "3.1e12, 3.1e12, 3.1e12, 3.1e12 (from vibrations of 4.1, 4.1 and 9.4 THz at the site, and 5.5 and 9.4 THz across the saddle)", "note": "The barrier is under 3 kT from 250 °C in r²SCAN+rVV10, PBEsol and RPBE. The motion is then no longer by separate hops, and the rate is only a scale.", "r²SCAN+rVV10": "2.1e10, 5.8e10, 1.8e11, 3.4e11", "PBEsol": "3.2e10, 8.1e10, 2.3e11, 4.1e11", "RPBE": "4.3e10, 1.0e11, 2.7e11, 4.6e11", "fastest_over_slowest": "2, 1.8, 1.5, 1.4"}}, "routes_in_r²SCAN+rVV10": {"barrier for hopping, in the easiest direction": "Routes of this height span the whole plane. On the corrected potential one of them has 2 moves, of 1.6 and 1.6 Å, and advances by (1.4, 2.4) Å."}, "sites_and_saddles_in_r²SCAN+rVV10": {"lowest site": {"place": "an hcp hollow (above an atom of the second layer)", "nearest_neighbours_A": "3 Ir at 2.61", "height_over_the_clean_slab's_outermost_atom_A": 2.06, "most_displaced_atom_of_the_slab": "Ir, by 0.07 Å", "adatom's_Bader_charge_e": 1.41, "adatom's_Hirshfeld_moment_muB": 0.0, "change_in_the_work_function_eV": -1.19, "atoms_around_the_adatom_A": "Mg 0.00 0.00 0.00; Ir -1.41 0.81 -2.04; Ir 1.41 0.81 -2.04; Ir 0.00 -1.63 -2.04; Ir 0.00 3.14 -2.06; Ir -2.72 -1.57 -2.06; Ir 2.72 -1.57 -2.06"}, "saddle of the hop": {"energy_over_the_lowest_site_eV": 0.128, "place": "a bridge", "nearest_neighbours_A": "2 Ir at 2.53", "height_over_the_clean_slab's_outermost_atom_A": 2.1, "most_displaced_atom_of_the_slab": "Ir, by 0.07 Å", "adatom's_Bader_charge_e": 1.39, "adatom's_Hirshfeld_moment_muB": 0.0, "change_in_the_work_function_eV": -1.23, "adatom's_rough_share_of_the_motion_along_the_path": 0.98, "atoms_around_the_adatom_A": "Mg 0.00 0.00 0.00; Ir -1.43 -0.07 -2.09; Ir 1.43 -0.07 -2.09; Ir 0.00 2.27 -2.07; Ir 0.00 -2.44 -2.07; Ir -2.72 2.28 -2.10; Ir 2.72 2.28 -2.10"}, "other site 1": {"energy_over_the_lowest_site_eV": 0.054, "place": "an fcc hollow (above no atom of the second layer)", "nearest_neighbours_A": "2 Ir at 2.61, 1 Ir at 2.62", "height_over_the_clean_slab's_outermost_atom_A": 2.09, "most_displaced_atom_of_the_slab": "Ir, by 0.05 Å", "adatom's_Bader_charge_e": 1.4, "adatom's_Hirshfeld_moment_muB": 0.0, "change_in_the_work_function_eV": -1.21, "atoms_around_the_adatom_A": "Mg 0.00 0.00 0.00; Ir -1.39 -0.81 -2.06; Ir 0.00 1.61 -2.06; Ir 1.40 -0.81 -2.06; Ir -2.72 1.57 -2.07; Ir 0.00 -3.14 -2.07; Ir 2.72 1.57 -2.07"}}, "clean_surface": {"work_function_eV": {"r²SCAN+rVV10": 5.57, "PBEsol": 5.57, "RPBE": 5.31}, "top_layer's_d_band_centre_from_the_Fermi_level_eV": {"r²SCAN+rVV10": {"Ir": -2.32}}}, "free_atom": {"moment_muB": {"r²SCAN+rVV10": 0.0, "PBEsol": 0.0, "RPBE": 0.0}}, "run_times": ["r²SCAN+rVV10 relaxation of a bulk metal in the DFT code (1 atoms): 12 s on 8 vCPUs (AMD EPYC).", "r²SCAN+rVV10 relaxation of a clean slab (64 atoms): 551 s on 16 vCPUs (AMD EPYC).", "search for sites and paths on the learned potential PET-MAD-S v1.6.0 (65 atoms): 298 s on 8 vCPUs (AMD EPYC).", "r²SCAN+rVV10 single points that steer the search in the DFT code (65 atoms): 220 s on 16 vCPUs (AMD EPYC).", "search for sites and paths on the learned potential PET-OMAD-S v1.0.0, corrected to the DFT points so far, 2 runs (65 atoms): 104 to 266 s each on 8 vCPUs (AMD EPYC).", "r²SCAN+rVV10 points that settle a minimum, and its search for lower states, in the DFT code, 2 runs (65 atoms): 684 to 704 s each on 16 vCPUs (AMD EPYC).", "r²SCAN+rVV10 points that settle a saddle, and its search for lower states, in the DFT code (65 atoms): 2,249 s on 16 vCPUs (Intel Xeon).", "r²SCAN+rVV10 single point of a clean slab, with the search for lower states, in the DFT code (64 atoms): 474 s on 16 vCPUs (AMD EPYC).", "r²SCAN+rVV10 states of a free atom in the DFT code (1 atoms): 65 s on 8 vCPUs (AMD EPYC).", "r²SCAN+rVV10 single points for the adatom's vibrations in the DFT code, 2 runs (65 atoms): 381 to 505 s each on 16 vCPUs (AMD EPYC 9755, Intel Xeon).", "PBEsol relaxation of a bulk metal in the DFT code (1 atoms): 8 s on 8 vCPUs (AMD EPYC).", "PBEsol relaxation of a clean slab, 2 runs (64 atoms): 17 to 185 s each on 16 vCPUs (AMD EPYC).", "PBEsol single point of a clean slab, with the search for lower states, in the DFT code (64 atoms): 175 s on 16 vCPUs (AMD EPYC).", "PBEsol states of a free atom in the DFT code (1 atoms): 6 s on 8 vCPUs (AMD EPYC).", "PBEsol points that settle a minimum, and its search for lower states, in the DFT code, 2 runs (65 atoms): 255 to 274 s each on 16 vCPUs (Intel Xeon).", "PBEsol points that settle a saddle, and its search for lower states, in the DFT code (65 atoms): 254 s on 16 vCPUs (Intel Xeon).", "RPBE relaxation of a bulk metal in the DFT code (1 atoms): 9 s on 8 vCPUs (AMD EPYC).", "RPBE relaxation of a clean slab, 2 runs (64 atoms): 16 to 190 s each on 16 vCPUs (AMD EPYC).", "RPBE single point of a clean slab, with the search for lower states, in the DFT code (64 atoms): 210 s on 16 vCPUs (AMD EPYC).", "RPBE states of a free atom in the DFT code (1 atoms): 7 s on 8 vCPUs (AMD EPYC).", "RPBE points that settle a minimum, and its search for lower states, in the DFT code, 2 runs (65 atoms): 188 to 270 s each on 16 vCPUs (AMD EPYC, Intel Xeon).", "RPBE points that settle a saddle, and its search for lower states, in the DFT code (65 atoms): 608 s on 16 vCPUs (Intel Xeon)."]}